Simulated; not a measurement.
{"formula": "BaSr2Pt9", "space_group": "R-3m", "property": "orbital make-up of the electronic states", "method": {"name": "r²SCAN, with Löwdin's projections of the states", "program": "our DFT code", "known_error": "In our tests on 61 crystals, our DFT code and VASP agreed within 0.05 eV on a centre and 1 point on a share nine times in ten, but another choice of orbitals often changes a share by 10 to 60% of itself, and typically moves a centre by 0.1 eV, or by 0.3 for an early metal's d and 0.7 for a metal's p."}, "notes": ["Our DFT code projects the states on free atoms' orbitals, made orthogonal by Löwdin's method, and our own script averages over energy, so counts and shares are approximate.", "A shell's centre is the mean energy of the middle 80% of its filled states, over all its element's atoms, and its marks are the means around their 10% and 90% points. Its count includes its share of the bonds, so a formally empty shell has one too.", "Energies are from the Fermi level, and states are counted down to −12 eV, or −17 for Ba 5p. A shell may have gaps between its marks, so its centre is a mean and needn't be a level. Weight in a distant band can pull a mark far out, and the centre too.", "Densities of states are of both spins, and are converged to about 5%, except beside narrow peaks and in dips. Those at the Fermi level are averaged over about 0.1 eV, so beside a steep edge they take in its tail.", "The rest of the states lies in shells that aren't named, such as most elements' outer s, or in no orbital, as between the atoms. Most metals' empty p shells aren't projected on, so their neighbours' counts and shares take in part of that weight.", "The empty d shells of Ba and Sr are projected on for the shares, and not for the counts.", "The d shells of Ba and Sr are wide enough to take in part of the neighbours' states, so their weight at the Fermi level can be too high.", "These states are calculated without spin–orbit coupling, which would split Ba 5p and Pt 5d."], "structure": {"cell": {"a": 5.539, "c": 26.549}, "sites": [["Ba", "3a", 0, 0, 0], ["Sr", "6c", 0, 0, 0.1409], ["Pt", "3b", 0, 0, 0.5], ["Pt", "6c", 0, 0, 0.3314], ["Pt", "18h", 0.166, 0.834, 0.25]], "relaxed_in": "r²SCAN", "starting_structure": "a calculated one from the Alexandria database"}, "values": {"filled_shells": {"Ba 5p": {"electrons_per_atom": 6.0, "centre_eV": -12.84, "lower_mark_eV": -12.9, "upper_mark_eV": -11.2}, "Pt 5d": {"electrons_per_atom": 9.1, "centre_eV": -3.05, "lower_mark_eV": -5.2, "upper_mark_eV": -1.0}}, "states_at_the_fermi_level_per_eV_per_atom": 0.51, "mean_states_per_eV_per_atom_in_ranges_from_the_fermi_level": {"−1.5 to 0 eV": 0.95, "−0.3 to 0 eV": 0.5, "0 to 0.3 eV": 0.56, "0 to 1.5 eV": 0.39}, "shares_at_the_fermi_level_percent": {"Pt 5d": 80, "Sr 4d": 4, "Ba 5d": 2, "the rest": 14}, "states_at_the_fermi_level_per_eV_per_atom_of_its_element": {"Ba 5d": 0.15, "Sr 4d": 0.11, "Pt 5d": 0.54}}, "ground_state": {"method": "r²SCAN", "program": "our DFT code", "energy_above_hull_meV_per_atom": 0, "magnetic_order": "none"}, "notes_on_the_results": {"notes": ["Within 1.5 eV of the Fermi level the density of states, per eV and atom and averaged over about 0.1 eV, is highest (1.50) at the lower end of that range. Within 1.5 eV of the Fermi level it is lowest (0.21) at +1.10 eV."]}, "run_times": {"this_property": ["Our DFT code, r²SCAN single point with density of states, 2 runs (12 atoms, 8×8×8 k-mesh, 14×14×14 k-mesh for the density of states): 39 to 52 s each on 16 vCPUs (AMD EPYC).", "Of these, the runs added for the analysis of the shells (methods run: r²SCAN) used 14 vCPU-minutes.", "Of these, the runs added for the analysis of the Fermi level (methods run: r²SCAN) used 10 vCPU-minutes.", "A calculation may also rest on runs that weren't added for it."]}}